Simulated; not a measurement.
{"formula": "CrNbO4", "space_group": "Pbcn", "property": "Bader charges", "method": {"name": "r²SCAN+U (U = 1 eV on Cr), with Bader's analysis of the density", "program": "our DFT code", "known_error": "In our tests on over 100 crystals, our DFT code's and VASP's mean charges of an element differed by 0.01 e in the median, and by about 0.3 e at most, in perchlorates, where our DFT code's match a calculation with all the electrons."}, "notes": ["A Bader charge is not an oxidation state: in a salt it's usually smaller, and in an alloy it also counts how the atoms share the space.", "Our own script averages the atoms' charges, and gives any maximum of the density on a bond between two like atoms of a non-metal or metalloid to those atoms.", "The remaining notes are on the crystal's structure and ground state.", "In our tests on oxides, the gap in r²SCAN with a U missed measured ones by 0.5 eV on average, and was about as often too wide as too narrow.", "r²SCAN+U can choose the wrong magnetic order, or give one to a crystal that really has none."], "structure": {"cell": {"a": 4.659, "b": 5.579, "c": 9.946}, "sites": [["Cr", "4a", 0, 0, 0], ["Nb", "4c", 0, 0.3449, 0.25], ["O", "8d", 0.2172, 0.2689, 0.0867], ["O", "8d", 0.2232, 0.0394, 0.3338]], "relaxed_in": "r²SCAN+U (U = 1 eV on Cr)", "starting_structure": "a calculated one from the Alexandria database"}, "values": {"mean_charges_e": {"Cr": 1.93, "Nb": 2.87, "O": -1.2}, "mean_basin_volumes_Å3": {"Cr": 7.8, "Nb": 9.0, "O": 11.9}}, "ground_state": {"method": "r²SCAN+U", "program": "our DFT code", "energy_above_hull_meV_per_atom": 0, "magnetic_order": "ferromagnetic"}, "run_times": {"this_property": ["Our DFT code, r²SCAN+U single point with Bader charges (24 atoms, 168 k-points, spin-polarised): 20 s on 16 vCPUs (AMD EPYC)."]}}